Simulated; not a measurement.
{"fragment": "F", "formula": "F", "covered_by": "O*, 12 in the cell, or 11.0 a nm²", "face": "Ir(211)", "about": "Part of a network of reactions for the thermal atomic layer deposition of Ir on itself. The slab was cut from the crystal at rev-vdW-DF2's lattice (a = 3.859 Å), and is 8.5 Å thick, with its lowest 50% of atoms held. It has (111) terraces three atoms wide, between (100) steps. In rev-vdW-DF2's tests of this slab with Cl, CO and an adatom, a finer k-mesh than the energies' moved an energy of adsorption by up to 0.008 eV (0.4%), a wider cell (where the site was the same) by 0.009 eV (0.5%), and more held layers by 0.02 eV (1.2%), where the percentages are of those energies' mean size.", "method": "Plane-wave PAW DFT in our DFT code. rev-vdW-DF2 made the structures and vibrations, from starts that learned potentials proposed, and r²SCAN+rVV10, optB88-vdW and RPBE are single points on those structures. optB88-vdW is close kin to rev-vdW-DF2, so their agreement shows little. RPBE has no dispersion, so it binds large fragments too weakly, to the slab and to each other. A star marks what is adsorbed. Energies are electronic, with no zero-point energy unless they say so. PET-MAD ran with D3 dispersion. The slab is Ir72, with its lowest 36 atoms held, in a cell of 1.09 nm² by 25 Å, with a dipole correction. Its k-mesh is 2×2 shifted for structures and 3×3 shifted for energies, which are extrapolated from a Gaussian smearing of 0.2 eV. Each energy had a search for lower electronic states. rev-vdW-DF2's also tested for a magnet, and the other methods have spin only where it found one. In a bond or a structure the slab's atoms are marked (s) and the layer's (l), and z is from the slab's highest atom under the layer alone. Atoms count as bonded within 1.22 times the sum of their covalent radii plus 0.1 Å, and hollows of different stacking aren't told apart. Wavenumbers are with the slab held still, so by the reduced mass the stretch of a bond to one of its atoms is too low, by up to about half where that atom is much the lighter. The layer is held still too, so the stretch of a heavy atom's bond to one of its light atoms can be several times too low. The layer's copies are spectators, and whatever the equation names is added to them. Every structure has that same count, which stay whole on the slab but are arranged anew, and its energy is taken against the layer alone, as its own search arranged it, which needn't be the lowest way. What is added can squeeze the spectators into the rest of a small cell, which can cost more than on a wide face at this coverage. Only a metal atom that is added, bare or in a complex, may bond to spectators, and not if one of its ligands is their like. Any other bond to one counts as another species, and so as another step. Whether such a layer would form, or last at a process's temperature, isn't tested here.", "the_layer_alone_in_rev-vdW-DF2": {"copies_by_their_bonds": {"O to 3 Ir": 6, "O to 2 Ir": 6}}, "known_errors": ["Against 9 binding energies of H, O and small molecules on Ru, Rh and Ir, derived from measurements, the mean absolute error was 0.33 eV (29% of the mean size) in rev-vdW-DF2, 0.49 (43%) in r²SCAN+rVV10, 0.33 (29%) in optB88-vdW and 0.29 (25%) in RPBE. In rev-vdW-DF2, all of them were too strong. RPBE's error is mostly that of NH₃ and two alkanes, which it binds too weakly or not at all. In rev-vdW-DF2, 7 differences between them of over 0.2 eV (0.61 on average) were 25% off, and 100% had the right sign. So rev-vdW-DF2 missed our pass mark (0.2 eV and 25%, with differences under 50% off and 85% right in sign). Trends between faces are barely tested. No measured case had a halogen, a precursor or a large ligand, or was on Mo or a compound.", "That check is of clean faces. Among spectators only two values were checked, water's binding among O on Ru and CO's barrier to burning among O on Rh (with 0.44 of a layer, against the measured 0.5), and the mean absolute error was 0.18 eV (20% of the mean size) in rev-vdW-DF2, 0.33 (37%) in r²SCAN+rVV10, 0.18 (21%) in optB88-vdW and 0.27 (30%) in RPBE. These are too few for a pass.", "A lower arrangement may exist. A fragment that is no step's reactant has seldom had such a start.", "Of 161 random states and tops on covered faces, a search twice as long from another seed found one lower by over 0.1 eV for 29 (18%), by 1.12 eV at most, and only a higher one for 25. It found one for 1 of the 2 that had none.", "In 14 random cases with no spin in the narrower cells, VASP's r²SCAN+rVV10 gave the saddles' heights over their two ends within 0.008 eV of this program's on average (1.0% of their mean size), and 0.04 eV at worst."], "search": "The learned potential PET-MAD relaxed 68 starts, and then 32 changes to the lowest. Another learned potential relaxed the lowest again. DFT relaxed 2 of the proposed structures.", "reaction": "F(g) → F*", "its_energy_eV": {"covered": {"rev-vdW-DF2": -3.31, "r²SCAN+rVV10": -3.24, "optB88-vdW": -3.29, "RPBE": -2.75, "range": "0.56 eV, 18% of their mean size (0.07 eV without RPBE)", "signs": "agree"}, "clean": {"rev-vdW-DF2": -4.25, "r²SCAN+rVV10": -4.19, "optB88-vdW": -4.22, "RPBE": -3.79}}, "rise_from_the_clean_face_eV": {"rev-vdW-DF2": 0.94, "r²SCAN+rVV10": 0.95, "optB88-vdW": 0.93, "RPBE": 1.04, "range": "0.11 eV, 11% of their mean size (0.02 eV without RPBE)", "signs": "agree"}, "in_rev-vdW-DF2": {"bonded": "F to 2 Ir", "bonded_on_the_clean_face": "F to 2 Ir", "bonds_to_the_slab_Å": {"F1–Ir(s)": [2.14, 2.15]}, "bader_charge_e": -0.55, "work_function_eV": {"the_layer_alone": 6.22, "with_it": 6.45}, "wavenumbers_cm-1": "189 217 367", "to_the_nearest_spectators_Å": ["F1–O(l) 2.65", "F1–O(l) 2.66", "F1–O(l) 2.69"], "structure_Å": "F1 0.00 0.00 1.69; Ir(s) -1.17 0.80 0.08; Ir(s) 1.02 -0.98 0.08; O(l) 2.20 0.47 0.28; O(l) 0.01 2.25 0.28; O(l) -2.37 -0.70 0.64"}, "run_times": ["a search for a fragment's layers with the learned potential PET-MAD (94 atoms): 4,144 s on 16 vCPUs (AMD EPYC).", "anneals by molecular dynamics, and relaxations with a learned potential, and not DFT (84 atoms): 70 s on one shared H100.", "relaxations with a learned potential, and not DFT, 2 runs (84 to 85 atoms): 1 to 2 s each on one shared H100.", "rev-vdW-DF2 relaxation of a slab in our DFT code, 7 runs (84 to 85 atoms): 65 to 173 s each on 16 vCPUs (AMD EPYC, Intel Xeon).", "rev-vdW-DF2 single point on a slab in our DFT code, with a search for lower electronic states, 4 runs (84 to 85 atoms): 152 to 936 s each on 16 vCPUs (AMD EPYC, Intel Xeon).", "a search for a fragment's poses with the learned potential PET-MAD (73 atoms): 86 s on 16 vCPUs (Intel Xeon).", "a search for a fragment's poses among spectators with the learned potential PET-MAD (85 atoms): 191 s on 16 vCPUs (AMD EPYC).", "r²SCAN+rVV10 single point on a slab in our DFT code, with a search for lower electronic states, 2 runs (84 to 85 atoms): 185 to 370 s each on 16 vCPUs (AMD EPYC).", "optB88-vdW single point on a slab in our DFT code, with a search for lower electronic states, 2 runs (84 to 85 atoms): 72 to 73 s each on 16 vCPUs (AMD EPYC).", "RPBE single point on a slab in our DFT code, with a search for lower electronic states, 2 runs (84 to 85 atoms): 35 to 51 s each on 16 vCPUs (AMD EPYC).", "rev-vdW-DF2 force constants of an adsorbate by finite differences in our DFT code (85 atoms): 99 s on 16 vCPUs (AMD EPYC)."]}